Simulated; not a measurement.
{"fragment": "Cp", "formula": "C5H5", "abbreviations": {"Cp": "cyclopentadienyl, C5H5"}, "face": "Ru(0001)", "about": "Part of a network of reactions for the thermal atomic layer deposition of Ru on itself. The slab was cut from the crystal at rev-vdW-DF2's lattice (a = 2.711, c = 4.276 Å), and is 6.4 Å thick, with its lowest 50% of atoms held. In rev-vdW-DF2's tests of this slab with Cl, CO and an adatom, a finer k-mesh than the energies' moved an energy of adsorption by up to 0.01 eV (0.5%), a wider cell (where the site was the same) by 0.01 eV (0.6%), and more held layers by 0.07 eV (3.3%), where the percentages are of those energies' mean size.", "method": "Plane-wave PAW DFT. rev-vdW-DF2 made the structures and vibrations, from starts that learned potentials proposed, and r²SCAN+rVV10, optB88-vdW and RPBE are single points on those structures. optB88-vdW is close kin to rev-vdW-DF2, so their agreement shows little, and RPBE has no dispersion, so it binds large fragments too weakly. A star marks what is adsorbed. Each fragment is alone in its cell on a clean face, where a film that grows is crowded and rough. Energies are electronic, with no zero-point energy unless they say so. The slab is Ru64, with its lowest 32 atoms held, in a cell of 1.02 nm² by 22.5 Å, with a dipole correction. Its k-mesh is 2×2 shifted for structures and 3×3 shifted for energies, which are extrapolated from a Gaussian smearing of 0.2 eV. Each energy had a search for lower electronic states. rev-vdW-DF2's also tested for a magnet, and the other methods have spin only where it found one. Free molecules and solids were relaxed in rev-vdW-DF2 too, in cells and meshes of their own, and each method has one cutoff for them and the slab. Atoms count as bonded within 1.22 times the sum of their covalent radii plus 0.1 Å, and hollows of different stacking aren't told apart. Wavenumbers are with the slab held still, so by the reduced mass the stretch of a bond to one of its atoms is too low, by up to about half where that atom is much the lighter.", "search": "The learned potential PET-MAD relaxed 64 starts, which were made by docking it at random sites. It then tried 32 changes to the lowest. Another learned potential relaxed 96 more starts. DFT relaxed 1 of the proposed structures.", "known_errors": ["Against 9 binding energies of H, O and small molecules on Ru, Rh and Ir, derived from measurements, the mean absolute error was 0.33 eV (29% of the mean size) in rev-vdW-DF2, 0.49 (43%) in r²SCAN+rVV10, 0.33 (29%) in optB88-vdW and 0.29 (25%) in RPBE. In rev-vdW-DF2, all of them were too strong. RPBE's error is mostly that of NH₃ and two alkanes, which it binds too weakly or not at all. In rev-vdW-DF2, 7 differences between them of over 0.2 eV (0.61 on average) were 25% off, and 100% had the right sign. So rev-vdW-DF2 missed our pass mark (0.2 eV and 25%, with differences under 50% off and 85% right in sign). Trends between faces are barely tested. No measured case had a halogen, a precursor or a large ligand, or was on Mo or a compound.", "A random 75 early fragments were searched again, about three times as hard and from another seed. In rev-vdW-DF2 that found a state over 0.1 eV lower (3% of a mean formation energy) in 6 of them, by at most 0.8 eV. The larger ones among them had had about 50 to 65 starts on PET-MAD, where later ones have 112."], "first_starts_that_became_something_else_on_PET-MAD": {"cyclo[CCHCHCHCH]* + H*": 3}, "formation_energy_eV": {"reaction": "5 CH4(g) → (Cp)* + 7.5 H2(g)", "rev-vdW-DF2": 3.56, "r²SCAN+rVV10": 4.04, "optB88-vdW": 3.69, "RPBE": 5.51, "range": "1.95 eV, 46% of their mean size (0.48 eV without RPBE)", "signs": "agree"}, "in_rev-vdW-DF2": {"bonded": "C to 1 Ru (×5)", "bonds_to_the_slab_Å": {"C1–Ru(s)": [2.45], "C3–Ru(s)": [2.21], "C5–Ru(s)": [2.26], "C7–Ru(s)": [2.37], "C9–Ru(s)": [2.16]}, "own_bonds_Å": {"C1–C3": 1.44, "C3–C5": 1.48, "C5–C7": 1.43, "C1–C9": 1.46, "C7–C9": 1.47}, "bader_charge_e": -0.32, "bader_charges_e": {"C1": -0.13, "C3": -0.12, "C5": -0.12, "C7": -0.12, "C9": -0.13}, "work_function_eV": {"clean": 5.3, "with_it": 4.47}, "d_band_centre_of_the_bonded_atoms_when_clean_eV": -1.46, "largest_move_of_a_slab_atom_Å": 0.08, "wavenumbers_cm-1": "58 78 109 260 276 351 568 585 727 734 742 752 760 859 865 922 941 981 1019 1028 1215 1274 1275 1329 1344 3041 3068 3078 3088 3100", "structure_Å": "C1 0.00 0.00 2.13; H2 0.84 0.63 2.44; C3 -1.38 0.42 2.19; H4 -1.69 1.36 2.65; C5 -2.21 -0.80 2.22; H6 -3.21 -0.82 2.65; C7 -1.33 -1.93 2.18; H8 -1.60 -2.93 2.53; C9 0.06 -1.46 2.14; H10 0.88 -2.00 2.62; Ru(s) -0.99 0.82 0.05; Ru(s) -2.34 -1.54 0.08; Ru(s) 0.39 -1.55 0.00"}, "run_times": ["a search for a fragment's poses with the learned potential PET-MAD (74 atoms): 178 s on 16 vCPUs (AMD EPYC).", "relaxations with a learned potential, and not DFT (74 atoms): 13 s on one shared H100.", "rev-vdW-DF2 relaxation of a slab, 2 runs (64 to 74 atoms): 29 to 168 s each on 16 vCPUs (AMD EPYC).", "rev-vdW-DF2 single point on a slab, with a search for lower electronic states, 3 runs (64 to 74 atoms): 16 to 310 s each on 16 vCPUs (AMD EPYC).", "r²SCAN+rVV10 single point on a slab, with a search for lower electronic states, 2 runs (64 to 74 atoms): 119 to 130 s each on 16 vCPUs (AMD EPYC).", "optB88-vdW single point on a slab, with a search for lower electronic states, 2 runs (64 to 74 atoms): 32 to 41 s each on 16 vCPUs (AMD EPYC).", "RPBE single point on a slab, with a search for lower electronic states, 2 runs (64 to 74 atoms): 24 to 30 s each on 16 vCPUs (AMD EPYC).", "rev-vdW-DF2 force constants of an adsorbate by finite differences in the DFT code, 2 runs (74 atoms): 319 to 398 s each on 16 vCPUs (AMD EPYC)."]}